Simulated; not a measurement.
{"material": "amorphous SiO₂/largely crystalline HfO₂ with an oxide layer of 50% Dy and 50% Zr, at 10.9×10¹⁴ cations/cm²", "family": "thinner and thicker dipole layers between amorphous silica and largely crystalline hafnia", "design": {"dopant": "Dy", "codopant": "Zr", "share": 50, "cations": 12}, "added_cations_1e14_per_cm2": {"Dy": 5.44, "Zr": 5.44}, "method": "Learned potentials made this structure. NEP89 quenched the two films, and PET-MAD relaxed them, and then, with every mass set to 25 u, melted the middle of the stack at 5000 K, held it at 3200 K for 4.5 ps, cooled it to 1400 K in 9 ps and then to 100 K, and relaxed it. r²SCAN in our DFT code at 500 eV (PAW, Γ point, dipole correction) then relaxed it for up to 12 steps, towards 0.12 eV/Å. Atoms tagged 0 stayed where the potentials put them, and those tagged 2 moved as one body. The undoped stacks' and crystalline oxides' values were calculated beforehand in our DFT code, with the same PAW files. A threshold shift is the vacuum step of a blank, which is the same stack with a layer of HfO₂, less this stack's. The learned potential is poor for open 4f shells, so it melted Y in place of Dy, and only the DFT relaxation tells the two apart. There Dy is trivalent, with its 4f electrons held in the core, so their levels are left out of the gap. The blank's layer has as many cations as this one. What HSE06 adds to the blank is taken from a blank with eight. No cell was tested for whether bonds still join the silica to the hafnia.", "check_against_measurements": "At this dose the method failed its check. With La, Al and Y, mean shifts from the blank were 0.37 V off, where predicting no shift gives 0.29, though the three came out in the measured order. From the stack with no layer, which wasn't the check's zero, they were 0.20 V off. The measured values were interpolated or scaled from other doses, and the other elements and quantities are unchecked at this one. Measured with Dy alone, in other stacks: about −0.25 V from a 1 nm cap, of which an unknown share reached the interface (Van Elshocht et al., Journal of Vacuum Science and Technology B 27, 209, 2009). No measured shift was compared for Zr.", "limits": "There is no silicon channel, gate metal or fixed charge, and the layer was put at the interface by hand. The potentials have no explicit long-range electrostatics. PET-MAD's energies favour large dipoles more than r²SCAN's do, so it probably exaggerates differences between layers. The slab's free faces can set its gap. The melt's height is fixed by an assumed volume for each oxide, which the added thickness mostly repeats.", "note": "This is one small glass. Its step scatters from glass to glass by 0.6 to 1.2 V, depending on the layer, so only the mean of many is a prediction. A state's shares are as our DFT code divides it among the atoms, and another division would give other shares.", "caution": "Some of these results are doubtful; see the notes after them.", "zero_of_the_shifts": "The blank only adds HfO₂ to HfO₂, which should shift nothing, yet its vacuum step lies 0.41 ± 0.05 V from that of the stack with no layer, for an unknown cause. So the zero of these shifts is unsure by about that much, and those from the blank were mostly more negative than the measured ones. This layer's mean shift is negative from the blank and positive from the stack with no layer, so the calculation doesn't show which way it moves a threshold.", "threshold_shift_of_all_cells_V": {"mean": -0.297, "standard_error": 0.068, "cells": 128, "mean_from_the_stack_with_no_layer": 0.113}, "r2SCAN": {"vacuum_step_hafnia_less_silica_eV": -2.469, "slab_gap_eV": 2.746, "highest_filled_state_shares": {"O": 0.93, "Si": 0.07, "Hf": 0.0, "Dy": 0.0, "Zr": 0.0}, "lowest_empty_state_shares": {"O": 0.39, "Si": 0.0, "Hf": 0.55, "Dy": 0.0, "Zr": 0.05}, "threshold_shift_V": 0.147, "largest_force_left_eV_per_angstrom": 0.075, "dopants": {"Dy": {"effective_coordination_number": 5.99, "oxygen_bond_angstrom": 2.283, "share_of_its_oxygens_on_Si": 0.26, "share_of_its_oxygens_on_Hf": 0.52}, "Zr": {"effective_coordination_number": 5.77, "oxygen_bond_angstrom": 2.108, "share_of_its_oxygens_on_Si": 0.1, "share_of_its_oxygens_on_Hf": 0.69}}, "Si_O_Si_bridges": 44, "oxygens_on_one_Si": 8, "O_O_bonds": 0}, "structure_from_the_learned_potentials": {"cell_angstrom": [10.5, 10.5, 31.0], "elements": "O O O O O Si Si O Si Si Si Si O O O O O O Si O O O Si O Si Si O Si Si O O O O O O Si O O O O Si O O O O Si Si Si O O O Si Si Si O O O O O O O Si O O O Si O O Si Si O O Hf Hf O Hf Hf O Hf O O O O O Hf O O O O Hf O O Hf Hf Hf Hf Hf O Hf O O Hf Hf O O O O O O O O Hf O O Hf O Hf O O O O O Hf O O Hf O O O O O Hf O O O O Hf O Hf O O O Hf O O O O Dy Zr O O Dy O O Zr Dy Zr Dy O O O O O O O O Zr Zr O O O O O Dy Zr O Dy", "tags": "111000101010110100111100010011000101110011101011010100111101110001110000212121122211121111122121111122212111222222222221211111122122211121121222111111111111111111111111111111111", "positions_angstrom": [[7.286, 0.738, 9.944], [1.11, 7.886, 9.864], [9.347, 8.205, 13.053], [3.056, 2.138, 5.565], [9.836, 2.84, 7.858], [6.588, 8.017, 8.815], [0.318, 1.785, 14.237], [6.633, 6.939, 7.611], [2.678, 8.231, 9.583], [5.746, 5.693, 7.123], [6.412, 7.507, 11.849], [9.728, 3.36, 6.304], [9.248, 9.833, 10.844], [3.876, 9.187, 19.801], [7.892, 8.933, 8.66], [3.864, 3.493, 15.757], [4.562, 0.267, 6.732], [6.863, 2.815, 7.798], [9.084, 6.578, 12.626], [0.546, 1.789, 12.637], [7.212, 2.265, 12.181], [6.327, 7.306, 10.246], [1.737, 2.535, 6.399], [1.404, 1.349, 7.475], [3.181, 6.99, 6.978], [0.632, 6.37, 10.262], [0.522, 5.616, 8.807], [4.098, 9.515, 7.599], [8.579, 9.486, 12.275], [3.604, 9.832, 13.192], [2.936, 9.624, 8.751], [5.341, 8.984, 8.488], [10.031, 4.957, 6.429], [8.59, 0.103, 13.441], [1.696, 6.51, 6.577], [1.423, 1.908, 11.27], [3.364, 8.318, 11.04], [1.694, 5.777, 11.329], [3.284, 7.019, 8.613], [5.412, 4.876, 8.484], [3.819, 0.749, 12.385], [0.497, 1.682, 9.98], [7.463, 6.439, 12.49], [1.871, 3.975, 7.167], [2.56, 4.427, 13.571], [6.883, 3.196, 6.203], [2.817, 4.675, 11.818], [3.006, 3.083, 14.452], [3.531, 8.483, 6.476], [4.298, 5.036, 11.635], [0.426, 2.668, 5.443], [3.623, 8.252, 12.626], [5.512, 3.273, 8.598], [0.095, 1.511, 8.43], [9.74, 6.396, 11.137], [9.488, 2.649, 14.569], [2.568, 0.772, 11.355], [1.581, 2.5, 15.029], [6.562, 4.777, 6.074], [5.177, 0.719, 11.557], [7.072, 8.992, 12.022], [8.462, 10.237, 9.447], [9.449, 0.382, 8.333], [4.343, 6.039, 6.398], [8.344, 2.953, 5.596], [6.376, 1.637, 10.956], [5.643, 2.786, 10.104], [5.083, 7.567, 12.775], [0.892, 5.282, 7.269], [4.426, 1.811, 6.356], [4.299, 2.592, 7.779], [5.72, 2.302, 5.508], [7.437, 1.734, 25.127], [0.412, 2.888, 21.484], [2.184, 0.59, 25.546], [2.409, 5.352, 20.011], [3.936, 1.74, 25.126], [1.92, 6.821, 18.643], [7.483, 2.55, 21.3], [2.181, 5.844, 25.554], [0.433, 2.994, 23.548], [9.184, 8.283, 25.496], [7.113, 1.399, 19.352], [2.464, 4.376, 18.072], [4.037, 2.54, 21.404], [5.688, 0.59, 25.55], [2.185, 4.228, 21.832], [5.698, 9.043, 21.725], [2.201, 9.447, 21.894], [7.246, 2.338, 17.56], [9.18, 9.404, 21.963], [0.431, 5.519, 23.74], [3.931, 6.994, 25.124], [0.415, 8.36, 21.462], [9.184, 9.651, 24.018], [5.757, 5.086, 19.756], [7.674, 8.102, 21.463], [9.278, 6.673, 18.622], [9.0, 5.41, 20.176], [9.321, 1.762, 21.19], [9.181, 5.842, 25.557], [0.433, 1.736, 25.127], [5.685, 9.655, 24.021], [5.749, 1.376, 21.547], [5.683, 5.846, 25.554], [4.146, 1.335, 19.521], [2.03, 9.358, 17.531], [9.203, 4.222, 21.91], [7.436, 0.268, 23.729], [5.683, 3.032, 25.501], [9.185, 3.028, 25.51], [2.183, 9.657, 24.018], [2.18, 8.285, 25.49], [0.433, 8.245, 23.537], [7.434, 6.991, 25.126], [0.433, 0.272, 23.732], [9.183, 4.401, 24.035], [7.443, 2.991, 23.548], [5.68, 8.286, 25.496], [9.47, 6.93, 21.397], [3.934, 8.246, 23.538], [5.696, 3.887, 17.946], [3.862, 2.732, 17.942], [5.687, 4.009, 21.737], [2.038, 1.732, 21.115], [8.943, 4.62, 15.563], [1.925, 6.941, 21.315], [7.438, 8.24, 23.54], [3.933, 5.518, 23.741], [0.396, 4.839, 16.223], [3.937, 0.272, 23.734], [5.684, 4.406, 24.032], [2.186, 3.031, 25.502], [7.574, 3.947, 19.775], [7.133, 8.644, 15.878], [7.138, 6.312, 20.634], [0.432, 6.993, 25.124], [9.089, 3.343, 17.381], [3.698, 8.064, 21.449], [9.182, 0.585, 25.548], [0.638, 7.904, 15.786], [7.436, 5.518, 23.74], [2.181, 4.404, 24.03], [3.936, 2.994, 23.544], [0.385, 0.278, 14.864], [7.462, 8.972, 19.726], [5.313, 1.496, 17.117], [5.614, 5.264, 16.191], [5.819, 10.262, 16.036], [2.163, 3.318, 11.187], [9.586, 5.651, 13.844], [2.159, 0.148, 19.455], [0.348, 4.209, 19.735], [9.202, 8.992, 17.407], [5.803, 10.326, 19.866], [9.175, 9.326, 15.282], [7.517, 7.878, 17.769], [2.162, 9.451, 15.197], [4.216, 6.371, 20.374], [7.775, 0.916, 16.216], [1.891, 1.869, 17.942], [7.115, 3.541, 15.399], [3.984, 3.846, 19.844], [3.629, 1.964, 13.463], [7.78, 6.033, 16.318], [2.511, 7.674, 13.647], [7.467, 1.847, 14.113], [0.449, 8.052, 17.936], [4.133, 9.25, 15.937], [5.898, 0.732, 14.303], [5.822, 6.524, 18.15], [5.806, 9.345, 18.014], [0.472, 9.203, 19.675], [1.905, 6.081, 15.08], [0.686, 3.507, 17.719], [3.742, 6.416, 16.139], [3.916, 7.942, 17.764]]}, "structure_after_r2SCAN": {"cell_angstrom": [10.5, 10.5, 31.0], "elements": "O O O O O Si Si O Si Si Si Si O O O O O O Si O O O Si O Si Si O Si Si O O O O O O Si O O O O Si O O O O Si Si Si O O O Si Si Si O O O O O O O Si O O O Si O O Si Si O O Hf Hf O Hf Hf O Hf O O O O O Hf O O O O Hf O O Hf Hf Hf Hf Hf O Hf O O Hf Hf O O O O O O O O Hf O O Hf O Hf O O O O O Hf O O Hf O O O O O Hf O O O O Hf O Hf O O O Hf O O O O Dy Zr O O Dy O O Zr Dy Zr Dy O O O O O O O O Zr Zr O O O O O Dy Zr O Dy", "tags": "111000101010110100111100010011000101110011101011010100111101110001110000212121122211121111122121111122212111222222222221211111122122211121121222111111111111111111111111111111111", "positions_angstrom": [[7.367, 0.743, 9.909], [1.193, 7.86, 9.963], [9.511, 8.138, 12.966], [3.056, 2.138, 5.565], [9.836, 2.84, 7.858], [6.588, 8.017, 8.815], [0.555, 1.77, 14.084], [6.633, 6.939, 7.611], [2.726, 8.227, 9.576], [5.746, 5.693, 7.123], [6.549, 7.445, 11.825], [9.728, 3.36, 6.304], [9.371, 9.761, 10.74], [4.175, 8.864, 19.455], [7.892, 8.933, 8.66], [4.186, 3.263, 15.515], [4.562, 0.267, 6.732], [6.863, 2.815, 7.798], [9.212, 6.521, 12.568], [0.86, 1.938, 12.524], [7.3, 2.287, 12.078], [6.395, 7.271, 10.233], [1.737, 2.535, 6.399], [1.404, 1.349, 7.475], [3.181, 6.99, 6.978], [0.71, 6.324, 10.254], [0.522, 5.616, 8.807], [4.098, 9.515, 7.599], [8.747, 9.402, 12.175], [3.736, 9.731, 13.056], [2.936, 9.624, 8.751], [5.341, 8.984, 8.488], [10.031, 4.957, 6.429], [8.838, 0.076, 13.267], [1.696, 6.51, 6.577], [1.65, 1.916, 11.106], [3.577, 8.262, 10.934], [1.747, 5.626, 11.282], [3.284, 7.019, 8.613], [5.412, 4.876, 8.484], [3.918, 0.616, 12.224], [0.558, 1.722, 9.955], [7.593, 6.374, 12.473], [1.871, 3.975, 7.167], [2.752, 4.272, 13.383], [6.883, 3.196, 6.203], [3.009, 4.634, 11.657], [3.2, 2.966, 14.289], [3.531, 8.483, 6.476], [4.429, 5.195, 11.554], [0.426, 2.668, 5.443], [3.789, 8.152, 12.509], [5.512, 3.273, 8.598], [0.095, 1.511, 8.43], [9.804, 6.341, 11.074], [9.702, 2.59, 14.383], [2.674, 0.667, 11.187], [1.754, 2.523, 14.989], [6.562, 4.777, 6.074], [5.296, 0.629, 11.446], [7.232, 8.924, 11.977], [8.499, 10.209, 9.424], [9.449, 0.382, 8.333], [4.343, 6.039, 6.398], [8.344, 2.953, 5.596], [6.442, 1.63, 10.889], [5.638, 2.771, 10.098], [5.251, 7.538, 12.78], [0.892, 5.282, 7.269], [4.426, 1.811, 6.356], [4.299, 2.592, 7.779], [5.72, 2.302, 5.508], [7.74, 1.355, 24.746], [0.709, 2.558, 21.098], [2.487, 0.211, 25.165], [2.677, 5.031, 19.665], [4.239, 1.362, 24.745], [2.177, 6.534, 18.331], [7.791, 2.207, 20.919], [2.484, 5.465, 25.173], [0.736, 2.615, 23.166], [9.487, 7.904, 25.114], [7.415, 1.07, 19.048], [2.765, 4.094, 17.705], [4.337, 2.187, 21.042], [5.992, 0.211, 25.168], [2.466, 3.89, 21.481], [5.993, 8.695, 21.389], [2.494, 9.104, 21.52], [7.535, 2.141, 17.318], [9.476, 9.025, 21.594], [0.734, 5.14, 23.358], [4.234, 6.615, 24.743], [0.715, 7.996, 21.09], [9.487, 9.272, 23.636], [6.024, 4.782, 19.41], [7.984, 7.722, 21.091], [9.555, 6.34, 18.236], [9.307, 5.04, 19.746], [9.631, 1.416, 20.811], [9.484, 5.463, 25.176], [0.736, 1.358, 24.746], [5.988, 9.276, 23.64], [6.057, 1.029, 21.222], [5.986, 5.467, 25.172], [4.447, 1.003, 19.212], [2.292, 9.075, 17.24], [9.477, 3.869, 21.516], [7.739, -0.11, 23.348], [5.986, 2.653, 25.12], [9.488, 2.65, 25.128], [2.486, 9.278, 23.636], [2.484, 7.906, 25.109], [0.736, 7.866, 23.156], [7.737, 6.612, 24.745], [0.736, -0.107, 23.35], [9.486, 4.022, 23.653], [7.746, 2.612, 23.167], [5.983, 7.907, 25.115], [9.787, 6.563, 20.966], [4.238, 7.867, 23.157], [5.95, 3.625, 17.642], [4.151, 2.42, 17.649], [5.999, 3.66, 21.366], [2.336, 1.402, 20.784], [9.179, 4.486, 15.396], [2.226, 6.599, 20.972], [7.742, 7.862, 23.158], [4.236, 5.139, 23.36], [0.596, 4.784, 16.048], [4.24, -0.107, 23.352], [5.987, 4.027, 23.65], [2.489, 2.652, 25.12], [7.855, 3.586, 19.352], [7.432, 8.463, 15.53], [7.452, 5.948, 20.249], [0.735, 6.614, 24.742], [9.404, 3.124, 17.13], [3.998, 7.727, 21.08], [9.486, 0.206, 25.166], [0.81, 7.798, 15.509], [7.739, 5.139, 23.359], [2.484, 4.025, 23.649], [4.239, 2.615, 23.163], [0.672, 0.256, 14.651], [7.716, 8.633, 19.403], [5.631, 1.238, 16.855], [5.782, 5.02, 15.894], [6.086, 10.026, 15.74], [2.54, 3.239, 10.937], [9.798, 5.567, 13.721], [2.45, -0.184, 19.141], [0.669, 3.893, 19.37], [9.423, 8.745, 17.203], [6.102, 9.991, 19.548], [9.434, 9.328, 15.138], [7.75, 7.604, 17.4], [2.37, 9.326, 15.002], [4.501, 6.025, 20.068], [8.092, 0.707, 15.965], [2.224, 1.558, 17.63], [7.359, 3.353, 15.268], [4.245, 3.52, 19.511], [3.698, 1.79, 13.328], [7.926, 5.861, 16.06], [2.617, 7.595, 13.453], [7.677, 1.736, 13.94], [0.673, 7.735, 17.621], [4.385, 9.051, 15.654], [6.111, 0.624, 14.093], [5.999, 6.247, 17.828], [6.09, 9.048, 17.673], [0.748, 8.884, 19.34], [2.03, 5.963, 14.778], [1.022, 3.227, 17.299], [3.903, 6.197, 15.793], [4.161, 7.682, 17.416]]}, "notes_on_the_results": {"known_limit": "Where our DFT code holds a lanthanide's 4f shell in the core, it uses pslibrary's PAW files with an added f projector. That projector was set by agreement with VASP, so a repeat in VASP isn't wholly independent. "}, "run_times": ["melt and quench of 2 cells with the learned potential PET-MAD, 64 runs (177 atoms): 2,281 to 5,021 s each on 4 vCPUs (AMD EPYC, Intel Xeon).", "r²SCAN relaxation in our DFT code, 128 runs (177 atoms): 111 to 1,542 s each on 16 vCPUs (AMD EPYC, Intel Xeon).", "HSE06 single point in our DFT code, 4 runs (177 atoms): 526 to 774 s each on 16 vCPUs (AMD EPYC)."]}